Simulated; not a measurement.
{"formula": "SrBeUN3", "space_group": "P2_1/m", "property": "refractive index and optical absorption", "method": {"name": "r²SCAN by independent particles, moved to HSE06's gap, without excitons, local fields, phonons or spin–orbit coupling", "program": "dft", "known_error": "We have no test on magnets, and in our tests on 54 other crystals with direct gaps over 1.2 eV, it missed the refractive index measured below the gap by 3% on average."}, "notes": ["Spin–orbit coupling, which is left out, splits a partly filled f shell, and may change the gap and this spectrum markedly.", "The onsets share the error of HSE06's gap. We have no test on such magnets, and in our tests on four magnetic dioxides of actinides HSE06 missed the measured gap by 0.3 eV on average.", "The remaining notes are on the crystal's structure and ground state.", "A partly filled 5f shell has several states in r²SCAN, and a calculation can end in one that is up to 0.1 eV per atom above the lowest, with another gap and another ranking of the magnetic orders. In our tests against measurement, r²SCAN bound U₂N₃ too strongly, by 0.12 to 0.15 eV per atom, though it had UN's formation energy right.", "The ground state's moments on uranium are the spins alone, without the orbital moments that spin–orbit coupling brings. The real moments on uranium, and their order, may be quite different, or they may vanish.", "r²SCAN puts the filled 5f levels of uranium too high and the empty ones too low, so the real gap may be much wider than r²SCAN's.", "With spin–orbit coupling a gap in r²SCAN is usually too narrow, so it needn't be nearer the real one than the gap without.", "r²SCAN can choose the wrong magnetic order, or give one to a crystal that really has none."], "caution": "Some of these results are doubtful; see the notes after them.", "structure": {"cell": {"a": 7.117, "b": 3.43, "c": 7.331, "beta": 103.44}, "sites": [["Sr", "2e", 0.2315, 0.25, 0.1871], ["Be", "2e", 0.5986, 0.25, 0.0681], ["U", "2e", 0.1756, 0.25, 0.6696], ["N", "2e", 0.4766, 0.25, 0.8437], ["N", "2e", 0.8432, 0.25, 0.1344], ["N", "2e", 0.8543, 0.25, 0.5458]], "relaxed_in": "r²SCAN", "starting_structure": "a calculated one from the Alexandria database"}, "values": {"refractive_index_at_long_wavelengths": 2.37, "electronic_permittivity": 5.6, "refractive_index_at_589_nm": 2.48, "refractive_index_at_589_nm_by_polarisation": {"at 36° from c": 2.27, "at 52° from a": 2.57, "at 21° from b": 2.57}, "birefringence_at_long_wavelengths": 0.263, "birefringence_at_589_nm": 0.302, "abbe_number": 13, "onset_of_direct_absorption_at_1_per_μm_eV": 2.78, "onset_above_band_gap_eV": 0.09, "onset_of_direct_absorption_at_10_per_μm_eV": 4.19, "direct_absorption_at_589_nm_per_μm": 0, "efficiency_of_an_ideal_solar_cell_0.5_μm_thick_by_direct_absorption_percent": 7.1}, "ground_state": {"method": "r²SCAN", "program": "dft", "energy_above_hull_meV_per_atom": 35, "magnetic_order": "antiferromagnetic"}, "notes_on_the_results": {"notes": ["Every transition is moved up by 1.68 eV, which makes the least direct gap 2.76 eV, as in HSE06. The band gap in HSE06 is 2.69 eV, and without phonons nothing is absorbed between the two.", "The transition across r²SCAN's least direct gap is weak: its Kane energy 2|p|²/m is 0.02 eV, as a mean over polarisations. The first transition at that point whose mean Kane energy is 1 eV or more lies 2.99 eV higher.", "The polarisations' onsets lie close together: their spread, from where one reaches 1 per μm to where all do, is 0.02 eV.", "Up to 10 eV, the mean ε₂, smoothed by 0.1 eV, has peaks of 1.1 at 3.0 eV and 7.1 at 5.9 eV.", "Sunlight (AM1.5G) offers 4.1 mA/cm² above the band gap of 2.69 eV, of which a film 500 nm thick on a mirror, with no reflection at its front, absorbs 3.2 by direct transitions. With only the radiative loss of a perfect absorber with that gap, a film's efficiency would be 7.1%. That is as uncertain as the absorption near the edge.", "The shift exceeds the gap that it corrects, so the strength of the absorption near the edge is uncertain. Where that absorption is strong, the index is uncertain too, even at long wavelengths. In a magnet one shift for all transitions is crude, and those within an ion's own shell, which colour many such crystals, are missing. With uranium, spin–orbit coupling could lower the edge by anything from almost nothing to about 1.2 eV, and no value from this spectrum is corrected for that. If p, d or f levels of uranium form a band edge, spin–orbit coupling mixes them, which can brighten a weak or forbidden transition, though not one that parity forbids. r²SCAN misplaces the f levels of uranium, so the transitions from or to them are unreliable."]}, "run_times": {"this_property": ["HSE06 single point with band energies, 2 runs (24 atoms, 3×3×3 k-mesh, bands at 12 k-points, spin-polarised): 15 to 22 min each on 16 vCPUs (Intel Xeon).", "PBEsol+U single point, 2 runs (24 atoms, 8 k-points, spin-polarised): 28 to 57 s each on 4 vCPUs (Intel Xeon).", "PBEsol+U search for the lowest filling of the orbitals (24 atoms, 8 k-points, spin-polarised, light settings): 46 s on 4 vCPUs (Intel Xeon).", "r²SCAN single point with independent-particle optics, 2 runs (24 atoms, 144 k-points, spin-polarised): 2.2 min (1 k-point for the optics, 100 empty bands) and 52 min (142 empty bands, k·p interpolation between the k-points) on 16 vCPUs (Intel Xeon).", "Together these used 24 vCPU-hours."]}}